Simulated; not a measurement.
{"formula": "VRhGa2", "space_group": "Fm-3m", "property": "orbital make-up of the electronic states", "method": {"name": "r²SCAN, with Löwdin's projections of the states", "program": "our DFT code", "known_error": "In our tests on 61 crystals, our DFT code and VASP agreed within 0.05 eV on a centre and 1 point on a share nine times in ten, but another choice of orbitals often changes a share by 10 to 60% of itself, and typically moves a centre by 0.1 eV, or by 0.3 for an early metal's d and 0.7 for a metal's p."}, "notes": ["Our DFT code projects the states on free atoms' orbitals, made orthogonal by Löwdin's method, and our own script averages over energy, so counts and shares are approximate.", "A shell's centre is the mean energy of the middle 80% of its filled states, over all its element's atoms, and its marks are the means around their 10% and 90% points. Its count includes its share of the bonds, so a formally empty shell has one too.", "Energies are from the Fermi level, and states are counted down to −12 eV, or −17 for V 3d, Ga 4s and Ga 4p. A shell may have gaps between its marks, so its centre is a mean and needn't be a level. Weight in a distant band can pull a mark far out, and the centre too.", "Densities of states are of both spins, and are converged to about 5%, except beside narrow peaks and in dips. Those at the Fermi level are averaged over about 0.1 eV, so beside a steep edge they take in its tail.", "The rest of the states lies in shells that aren't named, such as most elements' outer s, or in no orbital, as between the atoms. Most metals' empty p shells aren't projected on, so their neighbours' counts and shares take in part of that weight.", "The remaining notes are on the crystal's structure and ground state.", "r²SCAN can give a metal moments that are too large, or that the real one lacks, and can choose the wrong order."], "structure": {"cell": {"a": 6.078}, "sites": [["V", "4a", 0, 0, 0], ["Rh", "4b", 0.5, 0.5, 0.5], ["Ga", "8c", 0.25, 0.25, 0.25]], "relaxed_in": "r²SCAN", "starting_structure": "a calculated one from the Alexandria database"}, "values": {"filled_shells": {"V 3d": {"electrons_per_atom": 4.0, "centre_eV": -1.46, "lower_mark_eV": -4.7, "upper_mark_eV": -0.3}, "Rh 4d": {"electrons_per_atom": 8.4, "centre_eV": -2.77, "lower_mark_eV": -5.0, "upper_mark_eV": -1.1}, "Ga 4s": {"electrons_per_atom": 1.1, "centre_eV": -7.39, "lower_mark_eV": -9.7, "upper_mark_eV": -3.7}, "Ga 4p": {"electrons_per_atom": 2.2, "centre_eV": -3.83, "lower_mark_eV": -8.0, "upper_mark_eV": -1.0}}, "states_at_the_fermi_level_per_eV_per_atom": 0.36, "mean_states_per_eV_per_atom_in_ranges_from_the_fermi_level": {"−1.5 to 0 eV": 0.78, "−0.3 to 0 eV": 0.47, "0 to 0.3 eV": 0.29, "0 to 1.5 eV": 0.33}, "shares_at_the_fermi_level_percent": {"V 3d": 50, "Rh 4d": 19, "Ga 4p": 17, "Ga 4s": 8, "the rest": 5}, "states_at_the_fermi_level_per_eV_per_atom_of_its_element": {"V 3d": 0.73, "Rh 4d": 0.28, "Ga 4s": 0.058, "Ga 4p": 0.12}}, "ground_state": {"method": "r²SCAN", "program": "our DFT code", "energy_above_hull_meV_per_atom": 21, "magnetic_order": "ferromagnetic"}, "notes_on_the_results": {"notes": ["Within 1.5 eV of the Fermi level the density of states, per eV and atom and averaged over about 0.1 eV, is highest (1.35) at −0.70 eV. It stays above half of that from −0.93 to −0.33 eV. Within 1.5 eV of the Fermi level it is lowest (0.17) at +0.60 eV."]}, "run_times": {"this_property": ["Our DFT code, r²SCAN single point with density of states (4 atoms, 10×10×10 k-mesh, 19×19×19 k-mesh for the density of states, spin-polarised): 30 s on 4 vCPUs (Intel Xeon)."]}}